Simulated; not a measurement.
{"formula": "Ca2Pt6BP", "space_group": "Pmmn", "property": "relaxed structure and formation energy", "method": {"name": "r²SCAN", "program": "our DFT code", "known_error": "On alloys and other crystals with few anions or none in our tests, it missed measured formation enthalpies by 0.05 eV per atom and volumes by 1.5% on average. Its competing phases and elements may have used any of our builds. Put on one zero, their energies agreed within 0.13 meV per atom in nine of ten, but about one magnetic run in fifty ended in another state."}, "notes": ["A learned potential took the relaxation's first steps, and DFT finished it. No distortion of lower symmetry was looked for, except any that an order of spins or orbitals brings, so the crystal may be unstable against one.", "The values with spin–orbit coupling rest on a further run, with no atom moved. All the others leave it out. In our tests on six compounds, our DFT code and VASP differed by 0.01 eV per atom on average in the coupling's effect on the formation energy.", "The hull is built from a list of measured and predicted phases of these elements, in the same method. Most of those were relaxed by a learned potential and then loosely by DFT, which in a few left the potential's cell as it was.", "In our tests the cohesive energies of 22 transition metals missed by 0.4 eV per atom on average, and a compound carries its elements' errors in proportion.", "The states at the Fermi level are averaged over about 0.1 eV.", "A label such as Pt1 counts that element's sites, in the structure's order.", "Our list of phases has no other structure of this formula, so none was compared."], "values": {"formation_energy_eV_per_atom": -0.839, "energy_above_hull_meV_per_atom": 52, "cohesive_energy_eV_per_atom": 5.62, "band_gap_eV": 0.0, "states_at_fermi_level_per_eV_per_atom": 0.33, "unenhanced_sommerfeld_coefficient_mJ_per_K2_per_mol_of_atoms": 0.77, "density_g_per_cm3": 12.56, "volume_Å3_per_atom": 17.09, "magnetic_order": "none", "formation_energy_with_spin_orbit_eV_per_atom": -0.795, "band_gap_with_spin_orbit_eV": 0.0, "states_at_fermi_level_with_spin_orbit_per_eV_per_atom": 0.34, "dimensions_of_bonding": 3, "is_polar": false, "nearest_neighbours_Å": {"Pt–B": 2.09, "Pt–P": 2.31, "Ca–Pt": 2.97}, "neighbours": {"Ca": "11 Pt at 2.97 to 3.33 Å and 1 Ca at 3.63 Å", "Pt1": "1 B at 2.19 Å, 1 P at 2.31 Å (B–Pt–P 142°), 4 Pt (2 at 2.77 and 2 at 2.79 Å) and 3 Ca (2 at 2.99 and 1 at 3.13 Å)", "Pt2": "1 B at 2.11 Å, 1 P at 2.34 Å (B–Pt–P 171°), 3 Pt (1 at 2.74 and 2 at 2.96 Å) and 4 Ca (2 at 2.97 and 2 at 3.11 Å)", "Pt3": "1 B at 2.09 Å, 1 P at 2.64 Å, 7 Pt at 2.72 to 2.98 Å and 4 Ca (2 at 3.16 and 2 at 3.33 Å)", "B": "6 Pt (2 at 2.09, 2 at 2.11 and 2 at 2.19 Å) [BPt₆ octahedron, angles 82 to 99°]", "P": "6 Pt (2 at 2.31, 2 at 2.34 and 2 at 2.64 Å)"}, "lowest_mixture_of_other_formulas": [{"formula": "CaPt3P", "space_group": "P4/nmm", "share_of_atoms": 0.438, "formation_energy_eV_per_atom": -0.967, "structure_is_by_analogy": true}, {"formula": "Ca3Pt7B2", "space_group": "R-3m", "share_of_atoms": 0.3, "formation_energy_eV_per_atom": -0.917, "structure_is_by_analogy": true}, {"formula": "CaPt6B2", "space_group": "P6/mmm", "share_of_atoms": 0.225, "formation_energy_eV_per_atom": -0.641, "structure_is_by_analogy": true}, {"formula": "CaPtP", "space_group": "Pmc2_1", "share_of_atoms": 0.037, "formation_energy_eV_per_atom": -1.29, "structure_is_from": "the Materials Project"}], "energy_above_that_mixture_meV_per_atom": 52}, "structure": {"origin_choice": 2, "cell": {"a": 5.701, "b": 8.425, "c": 7.117}, "sites": [["Ca", "4e", 0.25, 0.0348, 0.2206], ["Pt", "4e", 0.25, 0.5042, 0.6573], ["Pt", "4f", 0.5093, 0.25, 0.9334], ["Pt", "4f", 0.5114, 0.25, 0.5174], ["B", "2a", 0.25, 0.25, 0.7223], ["P", "2b", 0.25, 0.75, 0.8009]], "relaxed_in": "r²SCAN", "before_relaxation": {"source": "a calculated one from the Alexandria database", "space_group": "Pmmn", "origin_choice": 2, "cell": {"a": 5.765, "b": 8.511, "c": 7.14}, "sites": [["Ca", "4e", 0.25, 0.0342, 0.2207], ["Pt", "4e", 0.25, 0.5033, 0.6594], ["Pt", "4f", 0.5092, 0.25, 0.9324], ["Pt", "4f", 0.5117, 0.25, 0.5152], ["B", "2a", 0.25, 0.25, 0.721], ["P", "2b", 0.25, 0.75, 0.8011]]}}, "notes_on_the_results": {"notes": ["The formation energy is relative to fcc Ca, fcc Pt, α-rhombohedral B and black P (measured enthalpies usually start from red P or else from white P, which lies higher).", "No lower state came from starting with parallel spins."]}, "run_times": {"relaxation_and_ground_state": ["The learned potential PET-MAD, first guess at the structure, which DFT may not use (20 atoms): 11 s on 4 vCPUs (AMD EPYC).", "Our DFT code, r²SCAN single point, 2 runs (20 atoms): 29 s (96 k-points, light settings) and 41 s (24 k-points, spin-polarised) on 4 vCPUs (Intel Xeon).", "Our DFT code, r²SCAN single point, 3 runs (20 atoms): from 16 s (96 k-points, spin-polarised, light settings) to 38 s (240 k-points) on 16 vCPUs (Intel Xeon), summing to 83 s.", "Our DFT code, r²SCAN relaxation (20 atoms, 120 k-points, 7 steps): 26 s on 16 vCPUs (Intel Xeon).", "Our DFT code, r²SCAN single point with band energies (20 atoms, 120 k-points, bands at 150 k-points): 51 s on 16 vCPUs (Intel Xeon).", "Our DFT code, r²SCAN single point with density of states (20 atoms, 60 k-points, 480-point k-mesh for the density of states): 22 s on 16 vCPUs (Intel Xeon).", "Our DFT code, r²SCAN+SOC single point with density of states (20 atoms, 60 k-points, 480-point k-mesh for the density of states): 2.0 min on 16 vCPUs (Intel Xeon).", "Together these used 86 vCPU-minutes."]}}